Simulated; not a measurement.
{"formula": "HfRh3Zn2", "space_group": "P-3m1", "property": "phonon-limited electrical resistivity", "method": {"name": "Harmonic phonons and their coupling to the electrons by linear response in PBEsol, with spin–orbit coupling, and then the Boltzmann equation, whose result our own script scales to the converged plasma energy", "program": "dft", "known_error": "In our tests on 16 heavy metals it gave 0.6 to 1.3 times the measured resistivities, and typically 0.85 times."}, "notes": ["The mesh of phonons stands for a supercell 13 Å wide. The electrons' smearing of 0.4 eV, with which the phonons were calculated, can hide a weak charge-density wave. For the sums over the Fermi surface, the phonons and their coupling were interpolated onto a much denser mesh.", "The resistivity that is given without an axis is the inverse of the conductivity's mean over directions, the mean free path is a mean too, and the plasma energy a root mean square.", "The wire is a square one along the best of three directions at right angles, whose walls scatter every electron diffusely. Wires in other directions may differ: in our two tests on cubic metals, they gave up to 7% more in NiAl, and about twice as much in ReO₃.", "In our tests on 19 superconductors, which were without spin–orbit coupling, λ in PBEsol missed the value inferred from experiment by a factor of 1.4 on average.", "It's in PBEsol since we don't run r²SCAN's linear response with spin–orbit coupling."], "caution": "Some of these results are doubtful; see the notes after them.", "values": {"resistivity_300K_microohm_cm": 11, "resistivity_by_axis_300K_microohm_cm": {"a": 10, "c": 14}, "resistivity_rise_300K_percent_per_K": 0.36, "resistivity_77K_microohm_cm": 1.8, "resistivity_of_8nm_wire_along_best_of_three_axes_300K_microohm_cm": 29, "current_weighted_mean_free_path_300K_nm": 18, "drude_lifetime_300K_fs": 30, "electronic_thermal_conductivity_by_wiedemann_franz_300K_W_per_m_K": 66, "plasma_energy_eV": 3.9, "plasma_energy_by_axis_eV": {"a": 4.1, "c": 3.4}, "root_mean_square_fermi_speed_1e6_m_per_s": 0.52, "states_of_both_spins_at_fermi_level_per_eV_per_atom": 0.3, "electron_phonon_coupling_lambda": 0.13, "transport_electron_phonon_coupling": 0.15, "phonon_energy_below_which_half_of_the_transport_coupling_lies_meV": 16, "phonon_energy_below_which_half_of_the_resistivity_at_77K_lies_meV": 14}, "structure": {"cell": {"a": 4.357, "c": 5.284}, "sites": [["Hf", "1a", 0, 0, 0], ["Rh", "1b", 0, 0, 0.5], ["Rh", "2d", "1/3", "2/3", 0.1804], ["Zn", "2d", "1/3", "2/3", 0.6691]], "relaxed_in": "r²SCAN", "starting_structure": "a calculated one from the Alexandria database"}, "ground_state": {"method": "r²SCAN", "program": "dft", "energy_above_hull_meV_per_atom": 4, "magnetic_order": "none"}, "notes_on_the_results": {"notes": ["The values aren't for the structure given, but for the one to which it relaxes again in PBEsol without spin–orbit coupling, where its volume is 1.4% smaller.", "In μΩ cm, the resistivity is 1207 times the transport coupling, λ_tr, over the square of the plasma energy in eV, times 0.96 for how fully 300 K excites the phonons, and times 0.93 for the rest: the current favours the states that scatter least, and the bands change within kT of the Fermi level. The rise with temperature and the value at 77 K are by Ziman's formula, which at 77 K lay 10 to 80% above the full Boltzmann equation in our tests.", "The mean free path isn't scaled to the converged plasma energy, and its convergence with the mesh for the Fermi surface wasn't checked. With an eighth of the points on the mesh for the Fermi surface, the resistivity comes out within 1%, and the wire's differs by under 1%. The full mesh's density of states is within 3% of the converged one. The phonons' own mesh wasn't refined. At q = (0.5, 0, 0) and q = (0.5, 0, 0.5) in the reciprocal axes of the cell that is given, where a distortion would double the primitive cell, the phonons are merely interpolated, so an instability there could be missed."]}, "run_times": {"this_property": ["PBEsol single point, 2 runs (6 atoms): 5 s (135 k-points) and 21 s (1,152 k-points) on 4 vCPUs (Intel Xeon).", "PBEsol relaxation (6 atoms, 525 k-points, 5 steps): 11 s on 4 vCPUs (Intel Xeon).", "PBEsol+SOC DFPT electron–phonon coupling with its ground state, Boltzmann resistivity and Eliashberg equations (6 atoms, 486 k-points, 18-point q-mesh, 9,216-point fine k- and q-mesh): 85 min on 60 vCPUs (Intel Xeon).", "Together these used 85 vCPU-hours."]}}